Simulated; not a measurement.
{"formula": "HoCo5P3", "space_group": "Pnma", "property": "magnetic ground state among collinear orders", "method": {"name": "r²SCAN", "program": "our DFT code", "known_error": "On metals of V to Ni other than oxides and halides in our tests, it told rightly whether a magnet has a net moment or is an antiferromagnet in 82 of 96, made strong magnets' net moments 14% too large on average, and gave moments to 13 of 22 that have no magnetic order. Its competing phases and elements may have used any of our builds. Put on one zero, their energies agreed within 0.13 meV per atom in nine of ten, but about one magnetic run in fifty ended in another state."}, "notes": ["The moments are spins alone, and a site's is that within a sphere whose radius is about 0.4 of its atom's shortest bond.", "A label such as Co1 counts that element's sites, in the structure's order.", "Ho is calculated as trivalent, with its 4f electrons held in the core, so their moment and levels are left out. Its PAW file is pslibrary's, regenerated with an added f projector that was set by agreement with VASP.", "Plain r²SCAN's moments in the antiferromagnetic metals that we tested were about right where the measured ones are large, but 1 to 2 μB too high where those are about 2 μB or less. Plain r²SCAN also gives moments, small or large, to many metals that have no magnetic order."], "caution": "Some of these results are doubtful; see the notes after them.", "structure": {"cell": {"a": 11.611, "b": 3.637, "c": 10.178}, "sites": [["Ho", "4c", 0.2018, 0.25, 0.0818], ["Co", "4c", 0.1761, 0.25, 0.7798], ["Co", "4c", 0.1981, 0.25, 0.383], ["Co", "4c", 0.4323, 0.25, 0.967], ["Co", "4c", 0.4874, 0.25, 0.5942], ["Co", "4c", 0.4909, 0.25, 0.2121], ["P", "4c", 0.1132, 0.25, 0.5814], ["P", "4c", 0.3679, 0.25, 0.7706], ["P", "4c", 0.3923, 0.25, 0.3982]], "relaxed_in": "r²SCAN", "starting_structure": "a calculated one from the Materials Project"}, "values": {"magnetic_order_without_4f_moments": "antiferromagnetic", "kind_of_order_is_decided_in_this_method": true, "net_moment_without_4f_moments_μB_per_formula_unit": 0.0, "site_moments_without_4f_moments_μB": {"Co1": [0.54, -0.54], "Co2": [0.11, -0.11], "Co3": [0.24, -0.24], "Co4": [0.59, -0.59], "Co5": [1.41, -1.41, 1.38, -1.38]}, "list_of_orders": [{"order": "the ground state's order (spins opposed in all of the Co3–Co3 pairs at 2.49 Å, none of the Co4–Co4 pairs at 2.66 Å, none of the Co4–Co5 pairs at 2.70 Å and half of the Co1–Co4 pairs at 4.08 Å)", "energy_meV_per_magnetic_atom": -14.9}, {"order": "spins opposed in none of the Co4–Co4 pairs at 2.66 Å, none of the Co4–Co5 pairs at 2.70 Å and all of the Co1–Co4 pairs at 4.08 Å (0.5 to 1.3 μB on only 3/5 of the Co)", "energy_meV_per_magnetic_atom": -2.2}, {"order": "spins opposed in all of the Co3–Co3 pairs at 2.49 Å, 1/3 of the Co1–Co2 pairs at 2.56 Å, half of the Co4–Co4 pairs at 2.66 Å, none of the Co4–Co5 pairs at 2.70 Å and half of the Co1–Co4 pairs at 4.08 Å", "energy_meV_per_magnetic_atom": -2.1}, {"order": "parallel spins (0.4 to 1.3 μB on only 3/5 of the Co)", "energy_meV_per_magnetic_atom": 0}]}, "ground_state": {"method": "r²SCAN", "program": "our DFT code", "energy_above_hull_meV_per_atom": 0}, "notes_on_the_results": {"notes": ["By their coarse meshes of k-points, the list's energies can be several meV off.", "Spins are parallel out to 3.89 Å, and opposed in half of the Co1–Co4 pairs at 4.08 Å and in none at 4.14 Å. That leaves out the Co atoms with smaller moments.", "This is the lowest state found from 60 collinear starts. The list's distances and energies, per magnetic atom, are from rougher runs with fewer k-points, on the structure relaxed from parallel spins. With the two compared states relaxed and with the full k-points, this state lies 17.5 meV per magnetic atom below parallel spins. The list leaves out further states, from −1.9 up. The atoms that count as magnetic here are 3/5 of the Co."]}}